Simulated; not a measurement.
{"formula": "Ba2SrY2Cu2PtO10", "space_group": "C2/m", "property": "effective masses", "method": {"name": "r²SCAN without spin–orbit coupling or phonons, as the bare bands' conductivity masses, averaged over each edge's carriers at 300 K", "program": "The DFT code and BoltzTraP2 26.3.1", "known_error": "We have no test on magnets or on bands as narrow as its electrons' and holes', whose masses depend strongly on the functional, and whose real carriers often hop as small polarons."}, "notes": ["A carrier's mass is the harmonic mean over directions.", "The distance to the next band is the least at one k-point, among the states within 0.1 eV of the edge.", "The moments are held in their order, which a real crystal may have lost at 300 K. Another order, even of nearly the same energy, can halve or double a heavy mass.", "Values are capped at 50 mₑ. A heavier mass is only rough, and the interpolation's noise can make it far too light.", "Coordinates of k are in the reciprocal axes of the conventional cell.", "The remaining notes are on the crystal's structure and ground state.", "r²SCAN can choose the wrong magnetic order, or give one to a crystal that really has none."], "caution": "Some of these results are doubtful; see the notes after them.", "values": {"electron_mass_mₑ": 18, "electron_masses_by_direction_mₑ": {"along b": 9.0, "along a": 19, "normal to the ab plane": "over 50"}, "electron_density_of_states_mass_mₑ": 19, "effective_density_of_conduction_states_at_300_K_per_cm3": 2e+21, "conduction_bottom_at": "near k = (0, 0.61, 0)", "distance_to_the_next_conduction_band_of_its_spin_eV": 0.92, "hole_mass_mₑ": 5.4, "hole_masses_by_direction_mₑ": {"along b": 3.4, "at 7° from a": 4.4, "at 7° from the normal to the ab plane": 35}, "hole_density_of_states_mass_mₑ": 5.3, "effective_density_of_valence_states_at_300_K_per_cm3": 3.1e+20, "valence_top_at": "Γ", "distance_to_the_next_valence_band_of_its_spin_eV": 0.23}, "structure": {"cell": {"a": 12.426, "b": 5.737, "c": 7.34, "beta": 105.43}, "sites": [["Ba", "4i", 0.1502, 0, 0.5282], ["Sr", "2a", 0, 0, 0], ["Y", "4i", 0.3099, 0, 0.1253], ["Cu", "4i", 0.4148, 0, 0.8053], ["Pt", "2d", 0, 0.5, 0.5], ["O", "4i", 0.3332, 0, 0.4518], ["O", "8j", 0.0187, 0.2754, 0.7211], ["O", "8j", 0.1755, 0.2637, 0.1205]], "relaxed_in": "r²SCAN", "starting_structure": "a calculated one from the Materials Project"}, "ground_state": {"method": "r²SCAN", "program": "dft", "energy_above_hull_meV_per_atom": 0, "magnetic_order": "antiferromagnetic"}, "notes_on_the_results": {"notes": ["Electrons, whose edge lies at a point near k = (0, 0.61, 0): 8.98 mₑ along b, 18.6 along a and 950 normal to the ab plane, with a harmonic mean of 18.1. Their density-of-states mass, with all bands and valleys, is 18.7 mₑ. At the edge's own wavevector, the next band of its spin lies 1.33 eV higher. Among the states within 0.1 eV of the edge, that vertical distance falls to about 0.92 eV.", "The gap of these bands, 1.50 eV, is well under HSE06's, 3.55, but HSE06 can overstate the gaps of such compounds, so either may be the nearer.", "The remaining notes are on the crystal's structure and ground state.", "Without a U, the gap in r²SCAN of a compound with moments on an open d shell can be several times too narrow."]}, "run_times": {"this_property": ["r²SCAN single point with band energies, 5 runs (18 atoms, 180 k-points, spin-polarised): from 32 s (bands at 1 k-point) to 1.8 min (bands at 320 k-points) on 16 vCPUs (AMD EPYC), summing to 5.8 min.", "BoltzTraP2, band interpolation and Boltzmann transport (18 atoms, 8 bands, 172 irreducible k-points): 4 s on 4 vCPUs (Intel Xeon).", "Together these used 92 vCPU-minutes."]}}